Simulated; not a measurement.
{"formula": "Ba2Ni2In3", "space_group": "C2/m", "property": "relaxed structure and formation energy", "method": {"name": "r²SCAN", "program": "dft", "known_error": "On alloys and other crystals with few anions or none in our tests, it missed measured formation enthalpies by 0.05 eV per atom and volumes by 1.5% on average. Its competing phases and elements may have used any of our builds. Put on one zero, their energies agreed within 0.13 meV per atom in nine of ten, but about one magnetic run in fifty ended in another state."}, "notes": ["A learned potential took the relaxation's first steps, and DFT finished it. No distortion of lower symmetry was looked for, except any that an order of spins or orbitals brings, so the crystal may be unstable against one.", "The hull is built from a list of measured and predicted phases of these elements, in the same method. Most of those were relaxed by a learned potential and then loosely by DFT, which in a few left the potential's cell as it was.", "In our tests the cohesive energies of 22 transition metals missed by 0.4 eV per atom on average, and a compound carries its elements' errors in proportion.", "The states at the Fermi level are averaged over about 0.1 eV.", "A label such as In1 counts that element's sites, in the structure's order.", "The formation energy is relative to bcc Ba, ferromagnetic fcc Ni and tetragonal In.", "Our list of phases has no other structure of this formula, so none was compared."], "structure": {"cell": {"a": 11.989, "b": 4.4, "c": 8.098, "beta": 122.4}, "sites": [["Ba", "4i", 0.3656, 0, 0.2316], ["Ni", "4i", 0.3836, 0, 0.803], ["In", "2a", 0, 0, 0], ["In", "4i", 0.1546, 0, 0.4407]], "relaxed_in": "r²SCAN", "before_relaxation": {"source": "a calculated one from the Alexandria database", "space_group": "C2/m", "cell": {"a": 12.028, "b": 4.406, "c": 8.196, "beta": 121.35}, "sites": [["Ba", "4i", 0.3641, 0, 0.2307], ["Ni", "4i", 0.3793, 0, 0.7986], ["In", "2a", 0, 0, 0], ["In", "4i", 0.1515, 0, 0.4388]]}}, "values": {"formation_energy_eV_per_atom": -0.3, "energy_above_hull_meV_per_atom": 147, "cohesive_energy_eV_per_atom": 3.24, "band_gap_eV": 0.0, "states_at_fermi_level_per_eV_per_atom": 0.6, "unenhanced_sommerfeld_coefficient_mJ_per_K2_per_mol_of_atoms": 1.41, "density_g_per_cm3": 6.78, "volume_Å3_per_atom": 25.76, "magnetic_order": "none", "dimensions_of_bonding": 3, "is_polar": false, "nearest_neighbours_Å": {"Ni–In": 2.64, "Ba–Ni": 3.17}, "neighbours": {"Ba": "4 Ni (1 at 3.17, 1 at 3.59 and 2 at 3.60 Å), 8 In at 3.55 to 3.77 Å and 3 Ba (1 at 3.78 and 2 at 3.93 Å)", "Ni": "5 In (2 at 2.64, 1 at 2.74 and 2 at 2.82 Å), 1 Ni at 2.90 Å and 4 Ba (1 at 3.17, 1 at 3.59 and 2 at 3.60 Å)", "In1": "4 Ni at 2.64 Å, 2 In at 3.01 Å and 6 Ba (2 at 3.73 and 4 at 3.77 Å) [icosahedron]", "In2": "3 Ni (1 at 2.74 and 2 at 2.82 Å), 3 In (2 at 2.94 and 1 at 3.01 Å) and 5 Ba (2 at 3.55, 2 at 3.66 and 1 at 3.72 Å)"}, "lowest_mixture_of_other_formulas": [{"formula": "BaIn2", "space_group": "Imma", "share_of_atoms": 0.429, "formation_energy_eV_per_atom": -0.655, "structure_is_from": "the Materials Project"}, {"formula": "BaIn", "space_group": "Cmcm", "share_of_atoms": 0.286, "formation_energy_eV_per_atom": -0.579, "structure_is_from": "the Materials Project"}, {"formula": "Ni", "share_of_atoms": 0.286}], "energy_above_that_mixture_meV_per_atom": 147}, "notes_on_the_results": {"notes": ["No lower state came from starting with parallel or opposed spins."]}, "run_times": {"relaxation_and_ground_state": ["The learned potential PET-OMat, first guess at the structure, which DFT may not use (7 atoms): 12 s on 4 vCPUs (AMD EPYC).", "r²SCAN single point, 10 runs (7 atoms): from 10 s (192 k-points, light settings) to 35 s (192 k-points, spin-polarised, light settings) on 4 vCPUs (AMD EPYC), summing to 3.0 min.", "r²SCAN single point, 4 runs (14 atoms, spin-polarised, light settings): from 11 s (96 k-points) to 22 s (120 k-points) on 16 vCPUs, summing to 64 s.", "r²SCAN relaxation (7 atoms, 240 k-points, 5 steps): 11 s on 16 vCPUs (AMD EPYC).", "r²SCAN single point with band energies (7 atoms, 240 k-points, bands at 347 k-points): 11 s on 16 vCPUs (AMD EPYC).", "Together these used 36 vCPU-minutes."]}}